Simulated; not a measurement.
{"defect": "interstitial O", "place": "0.0 Å into the amorphous Al₂O₃ from interface 2, bixbyite In₂O₃(001) over amorphous Al₂O₃", "stack": "amorphous Al₂O₃ on bixbyite In₂O₃(001)", "series": ["interstitial O in a stack of amorphous Al₂O₃ on bixbyite In₂O₃(001), by its depth at interface 2, bixbyite In₂O₃(001) over amorphous Al₂O₃"], "model": "The clean cell has 230 atoms and is 10.2 × 10.2 Å in the plane. It repeats 15 Å of bixbyite In₂O₃ and 12 Å of amorphous Al₂O₃, with no vacuum. The periodic stack has 15 Å of bixbyite In₂O₃(001), at its own lattice, and 12 Å of amorphous Al₂O₃, with two abrupt interfaces and no hydrogen. The glass was melted and quenched between the crystal's faces, with springs to keep the crystal whole, on the learned potential NEP89, and then annealed on the learned potential PET-MAD, while a restraint kept the layers from polarising along the normal. This one was chosen from 8 that r²SCAN relaxed, by their energies, gaps, built-in fields and odd coordinations. r²SCAN aged it by keeping whichever of 140 local disturbances lowered it, and relaxed its atoms and its period. It is one model of many possible local structures. The disorder of so small a cell leaves a built-in field of about 0.5 V/nm in the film, in HSE06, which shifts its levels with depth.", "method": "Plane-wave PAW DFT in our DFT code, with waves that fade out about a cutoff of 510 eV and end at 561, the one k-point (¼, ¼, ¼) and 0.01 eV of Gaussian smearing. The meta-GGA r²SCAN and the screened hybrid HSE06 each relaxed all the atoms, at a fixed lattice. The learned potential PET-MAD, which knows no charge, relaxed 78 starts near this site and proposed 32 forms. Rough neutral single points, and then the relaxed states' orbitals, suggested which charges could be stable with the Fermi level between about 0.0 and 4.2 eV on HSE06's scale below. No charge past ±4 was tried, nor past ±2 in a cell that differs from the clean one only by an O atom or an added H. r²SCAN relaxed the likeliest forms, and some that were built by rule, with the charge +2, +1, 0, −1 or −2. In each charge that it held, it also relaxed any new form among the lowest two that another learned potential found from those forms and 32 or more distortions. That search had two rounds, whose starts and forms are counted together, repeats included. The second had more and other distortions, and handed up to twice as many forms to r²SCAN. HSE06 relaxed the lowest of them and further starts, with the charge +2, +1, 0, −1 or −2. Each charge's lowest state was then solved again, in every functional, with a free spin and a search for lower electronic states. A charge counts only if it stays at the defect. Its periodic images are removed by this study's own solution of Komsa and Pasquarello's model, with a Gaussian charge and a fitted dipole between layers of calculated permittivity, lined up at the far atoms. As a check, HSE06 relaxed each state again in a cell of twice the area, without that search. A layer's band edges are calculated apart, in the same functional on a k-mesh, and lined up by the potential at its inner atoms. They are the bulk material's, and lack a thin layer's confinement, though a monolayer's are those of the lone sheet. A crystal's have r²SCAN's shift from spin–orbit coupling, which nothing else has, and a glass's lie in the tails of its bands. No energy has vibrations or temperature.", "known_errors": "Against 10 measured levels of dangling bonds at Si and SiC under SiO₂, HSE06 was 0.58 eV off on average (28% of the gap). That failed our check, as it did no better between like cases than predicting no change. On Si its +1/0 levels were on average 0.31 eV too low (28%), and its 0/−1 levels 0.13 eV too high (12%). On SiC those of a C adatom over a second-layer C, which may not be the measured centre, were 2.01 eV too high (62%). Against 46 measured levels of main-group defects in bulk crystals, placed in the middle of such stacks' channels, HSE06 gave a value for 43, and was 0.13 eV off on average (7% of the gap). That missed our marks, but beat predicting no change between like cases. Against 24 measured levels of transition metals placed likewise, HSE06 was 0.18 eV off on average (13% of the gap). That passed our check. Against 9 measured levels in insulators, which are less surely assigned, HSE06 gave a value for 7, and was 0.54 eV off on average (8% of the insulator's calculated gap), mostly too low. That missed our marks, but beat predicting no change between like cases. Against 36 measured valence offsets at insulators, HSE06 was 0.73 eV off on average (36% of their size), mostly too low. That missed our marks, but beat predicting no change between like cases. HSE06's isotropic hyperfine couplings were a median of 22% from 9 measured ones. That missed our marks, but beat predicting no change between like cases. A 4×4 k-mesh moved r²SCAN's formation energies of seven defects by up to 0.03 eV (about 1%) in a stack on Si that is 12 Å wide, and a Si vacancy's by 0.18 eV (about 5%) in one of 11 Å. The search for forms had one round unless the method says two, and it can miss a lower one, above all in a glass. After one round, a harder search put some charge over 0.1 eV lower in r²SCAN in 18 of 70 random defects, by 0.55 eV on average (19% of those formation energies) and up to 1.3. After two, a third round did so in 8 of 50 others, by 0.47 eV on average (23% of those formation energies) and up to 1.0. A state with fewer than two unpaired electrons had our DFT code's light search for lower electronic states, and its standard one lowered none of 180 such states. In 139 defects, VASP's r²SCAN levels on the same structures differed by 0.02 eV on average (0.8% of the first layer's HSE06 gap).", "notes": ["In charge +2 the atoms ended in different forms in HSE06 and r²SCAN, so part of their difference is one of structure.", "In HSE06's charge −1 and −2 the added atom has pushed one of the stack's own over 2 Å away. The place given is the added atom's, and the trap may lie several Å from it.", "A cell of twice the area moves HSE06's energy of charge +2 by +0.26 eV, so the values aren't converged to better than that.", "The defect may have further levels in its own layer's wider gap, since a charge whose orbital lies in the bands of bixbyite In₂O₃ can't be kept on it here.", "A level within about 1 eV of an edge of amorphous Al₂O₃ may be that of a carrier which the glass traps by itself, beside the defect.", "In charge −1 it lies 2.6 Å into the bixbyite In₂O₃ from interface 2, bixbyite In₂O₃(001) over amorphous Al₂O₃.", "In charge −2 it lies 2.6 Å into the bixbyite In₂O₃ from interface 2, bixbyite In₂O₃(001) over amorphous Al₂O₃.", "In HSE06 the valence band of amorphous Al₂O₃ reaches into the gap of bixbyite In₂O₃, to 0.47 eV, so a level or a Fermi level under that lies in that band.", "At a level outside the gap of bixbyite In₂O₃, one of the two charges would in time give its carrier to those bands. It stays at the defect here, since this thin cell's gap is wider or its own atoms hold it."], "conventions": "Edges, levels and orbitals count from each functional's own valence edge of bixbyite In₂O₃, where that layer comes nearest to the defect. A formation energy has the Fermi level there, and exchanges atoms with O₂ molecules. Atoms keep their numbers in the clean stack. The near atoms' places count from the defect's centre, with z across the layers. Each is at its periodic image nearest that, so a bond may cross the cell's edge. An IAO charge is an atom's charge in our DFT code's intrinsic atomic orbitals. A distortion includes any shift of whole layers against each other, which so small a cell can exaggerate.", "band_edges_eV": {"HSE06": {"bixbyite In₂O₃": {"valence": 0.0, "conduction": 2.6}, "amorphous Al₂O₃": {"valence": 0.47, "conduction": 5.9}}, "r²SCAN": {"bixbyite In₂O₃": {"valence": 0.0, "conduction": 1.67}, "amorphous Al₂O₃": {"valence": 0.56, "conduction": 4.93}}, "G₀W₀ from HSE06, in the bulk crystal, on HSE06's scale, with no like correction to the defect's levels": {"known_error": "G₀W₀'s edges aren't shown to be better than the hybrids'. It has no vertex terms or vibrations, its gap of Si is 1.41 eV, or 26% over the 1.12 measured at room temperature, and a start from r²SCAN made seven crystals' gaps 6 to 15% narrower.", "bixbyite In₂O₃": {"valence": -0.86, "conduction": 2.54}}}, "lowest held charges as the Fermi level rises through the gap of bixbyite In₂O₃": {"HSE06": ["+2 (with carriers in a trap beside the site)", "0"], "r²SCAN": ["+2 (with carriers in a trap beside the site)", "+1 (with carriers in a trap beside the site)", "0"]}, "U = E(q+1) + E(q−1) − 2E(q), in eV, by q": {"−1": {"HSE06": -0.94, "r²SCAN": -0.43}}, "to_add_to_HSE06's_formation_energies_eV": {"with O from amorphous Al₂O₃ that is in equilibrium with the element Al": 5.0}, "agreement_of_the_functionals": {"formation_energies_of_one_sign": "4 of 5"}, "run_times": ["r²SCAN relaxation in our DFT code (230 atoms): 73 s on 16 vCPUs (AMD EPYC).", "search of the defect's forms with the learned potential PET-MAD, 2 runs (231 atoms): 286 to 379 s each on 16 vCPUs (Intel Xeon).", "r²SCAN single point with a search for lower states in our DFT code (230 atoms): 100 s on 16 vCPUs (AMD EPYC).", "r²SCAN rough single points on the proposed forms in our DFT code, 8 runs (231 atoms): 96 to 133 s each on 16 vCPUs (AMD EPYC 9755, Intel Xeon 6975P-C).", "r²SCAN relaxation in our DFT code, 52 runs (230 to 231 atoms): 10 to 36 s each on one H100.", "relaxations with a learned potential, and not DFT, 9 runs (231 atoms): 8 to 21 s each on one shared H100.", "r²SCAN single point with a search for lower states in our DFT code, 8 runs (231 atoms): 11 to 13 s each on one H100.", "HSE06 relaxation in our DFT code (230 atoms): 186 s on 16 vCPUs (AMD EPYC).", "HSE06 single point with a search for lower states in our DFT code (230 atoms): 371 s on 32 vCPUs (AMD EPYC).", "HSE06 relaxation in our DFT code, 14 runs (231 to 461 atoms): 14 to 76 s each on one H100.", "HSE06 single point with a search for lower states in our DFT code, 8 runs (231 atoms): 29 to 119 s each on one H100.", "HISS single point with a search for lower states in our DFT code, 5 runs (231 atoms): 42 to 49 s each on one H100.", "HISS single point with a search for lower states in our DFT code (230 atoms): 462 s on 32 vCPUs (AMD EPYC).", "TASK single point with a search for lower states in our DFT code, 5 runs (231 atoms): 10 to 12 s each on one H100.", "TASK single point with a search for lower states in our DFT code (230 atoms): 94 s on 16 vCPUs (AMD EPYC).", "HSE06 relaxation in our DFT code (460 atoms): 26 s on one H200."]}